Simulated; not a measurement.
{"defect": "a dangling bond on Ge, backed by three Ge", "place": "0.7 Å into the Ge from interface 2, Ge(110) under GeO₂", "stack": "GeO₂ on Ge(110)", "series": ["the dangling bonds of one stack, in a stack of GeO₂ on Ge(110)"], "model": "The clean cell has 202 atoms and is 11.4 × 12.0 Å in the plane. It repeats 16 Å of Ge and 12 Å of amorphous GeO₂, with no vacuum. In the plane the Ge has r²SCAN's lattice constant (a = 5.677 Å). The film is one small, fully bonded network of about 3.7 g/cm³, which stands in for the glass. The channel's atoms with one, two and three bonds to O number 10, 0 and 1 at interface 1, and 10, 0 and 1 at interface 2. The cell is one of 48 networks that were annealed by switching bonds under a model of springs, with four H atoms on chosen sorts of site. The learned potential PET-MAD relaxed the lowest, and r²SCAN chose among eight for a low energy, a clean gap, a small field in the channel and a usual density. The cell was aged until 47 anneals and pushes with PET-MAD proposed nothing that r²SCAN put 0.01 eV lower. r²SCAN then relaxed its atoms and its period. A real interface has many local structures, and this is only one.", "method": "Plane-wave PAW DFT in our DFT code, with waves that fade out about a cutoff of 510 eV and end at 561, the one k-point (¼, ¼, ¼) and 0.01 eV of Gaussian smearing. The meta-GGA r²SCAN and the screened hybrid HSE06 each relaxed all the atoms, at a fixed lattice. The learned potential PET-MAD, which knows no charge, relaxed 10 starts near this site and proposed 3 forms. Rough neutral single points, and then the relaxed states' orbitals, suggested which charges could be stable with the Fermi level between about -1.6 and 1.8 eV on HSE06's scale below. No charge past ±4 was tried, nor past ±2 in a cell that differs from the clean one only by an O atom or an added H. r²SCAN relaxed the likeliest forms, and some that were built by rule, with the charge +1, 0 or −1. HSE06 relaxed the lowest of them and further starts, with the charge +1, 0 or −1. Each charge's lowest state was then solved again, in every functional, with a free spin and a search for lower electronic states. A charge counts only if it stays at the defect. Its periodic images are removed by this study's own solution of Komsa and Pasquarello's model, with a Gaussian charge and a fitted dipole between layers of calculated permittivity, lined up at the far atoms. As a check, HSE06 relaxed each state again in a cell of twice the area, without that search. A layer's band edges are calculated apart, in the same functional on a k-mesh, and lined up by the potential at its inner atoms. They are the bulk material's, and lack a thin layer's confinement, though a monolayer's are those of the lone sheet. A crystal's have r²SCAN's shift from spin–orbit coupling, which nothing else has, and a glass's lie in the tails of its bands. No energy has vibrations or temperature.", "known_errors": "Against 10 measured levels of dangling bonds at Si and SiC under SiO₂, HSE06 was 0.58 eV off on average (28% of the gap). That failed our check, as it did no better between like cases than predicting no change. On Si its +1/0 levels were on average 0.31 eV too low (28%), and its 0/−1 levels 0.13 eV too high (12%). On SiC those of a C adatom over a second-layer C, which may not be the measured centre, were 2.01 eV too high (62%). Against 46 measured levels of main-group defects in bulk crystals, placed in the middle of such stacks' channels, HSE06 gave a value for 43, and was 0.13 eV off on average (7% of the gap). That missed our marks, but beat predicting no change between like cases. Against 24 measured levels of transition metals placed likewise, HSE06 was 0.18 eV off on average (13% of the gap). That passed our check. Against 9 measured levels in insulators, which are less surely assigned, HSE06 gave a value for 7, and was 0.54 eV off on average (8% of the insulator's calculated gap), mostly too low. That missed our marks, but beat predicting no change between like cases. Against 36 measured valence offsets at insulators, HSE06 was 0.73 eV off on average (36% of their size), mostly too low. That missed our marks, but beat predicting no change between like cases. HSE06's isotropic hyperfine couplings were a median of 22% from 9 measured ones. That missed our marks, but beat predicting no change between like cases. This stack's HSE06 barrier for holes from Ge into amorphous GeO₂, as a mean over its interfaces, is 0.70 eV (17%) under the median of 3 laboratories' measurements, which span 0.9 eV. A 4×4 k-mesh moved r²SCAN's formation energies of seven defects by up to 0.03 eV (about 1%) in a stack on Si that is 12 Å wide, and a Si vacancy's by 0.18 eV (about 5%) in one of 11 Å. The search for forms had one round unless the method says two, and it can miss a lower one, above all in a glass. After one round, a harder search put some charge over 0.1 eV lower in r²SCAN in 18 of 70 random defects, by 0.55 eV on average (19% of those formation energies) and up to 1.3. After two, a third round did so in 8 of 50 others, by 0.47 eV on average (23% of those formation energies) and up to 1.0. A state with fewer than two unpaired electrons had our DFT code's light search for lower electronic states, and its standard one lowered none of 180 such states. In 139 defects, VASP's r²SCAN levels on the same structures differed by 0.02 eV on average (0.8% of the first layer's HSE06 gap).", "notes": ["It was made by taking an H atom off, so its formation energy counts from the passivated site.", "At a level outside the gap of Ge, one of the two charges would in time give its carrier to those bands. It stays at the defect here, since this thin cell's gap is wider or its own atoms hold it."], "conventions": "Edges, levels and orbitals count from each functional's own valence edge of Ge, where that layer comes nearest to the defect. A formation energy has the Fermi level there, and exchanges atoms with H₂ molecules. Atoms keep their numbers in the clean stack. The near atoms' places count from the defect's centre, with z across the layers. Each is at its periodic image nearest that, so a bond may cross the cell's edge. An IAO charge is an atom's charge in our DFT code's intrinsic atomic orbitals. A distortion includes any shift of whole layers against each other, which so small a cell can exaggerate.", "the_site_in_the_clean_stack_in_HSE06": {"atoms": [{"atom": "H98", "bonds_angstrom": ["Ge 1.522"], "iao_charge": 0.01}, {"atom": "Ge11", "bonds_angstrom": ["H 1.522", "Ge 2.428", "Ge 2.435", "Ge 2.478"], "bond_angles_degrees": [104.1, 105.1, 109.6, 111.9, 112.4, 113.2], "iao_charge": 0.03}]}, "band_edges_eV": {"HSE06": {"Ge": {"valence": 0.0, "conduction": 0.67}, "amorphous GeO₂": {"valence": -3.41, "conduction": 1.78}}, "HISS": {"Ge": {"valence": 0.0, "conduction": 0.93}, "amorphous GeO₂": {"valence": -3.92, "conduction": 2.36}}, "TASK": {"Ge": {"valence": 0.0, "conduction": 0.73}, "amorphous GeO₂": {"valence": -2.99, "conduction": 2.24}}, "r²SCAN": {"Ge": {"valence": 0.0, "conduction": 0.26}, "amorphous GeO₂": {"valence": -2.74, "conduction": 1.2}}, "G₀W₀ from HSE06, in the bulk crystal, on HSE06's scale, with no like correction to the defect's levels": {"known_error": "G₀W₀'s edges aren't shown to be better than the hybrids'.", "Ge": {"valence": -0.51, "conduction": 0.27}}}, "lowest held charges as the Fermi level rises through the gap of Ge": {"HSE06": ["0", "−1"], "HISS": ["0", "−1"], "TASK": ["0", "−1"], "r²SCAN": ["−1"]}, "charge_transition_levels": [{"charges": "+1/0", "eV": {"HSE06": -0.23, "HISS": -0.15, "TASK": -0.46, "r²SCAN": -0.39}, "against Ge": {"under the valence edge": ["HSE06", "HISS", "TASK", "r²SCAN"]}, "in_HSE06": {"both_charges_can_be_the_lowest": true, "mass_weighted_distortion_angstrom_root_u": 4.2, "from the edges of Ge, eV": {"over_valence": -0.23, "under_conduction": 0.9}, "from the edges of amorphous GeO₂, eV": {"over_valence": 3.18, "under_conduction": 2.01}, "at the fixed atoms of charge +1": {"vertical_level_eV": 0.07, "relaxation_energy_eV": 0.3}, "eV in a cell of twice the area": -0.25}}, {"charges": "0/−1", "eV": {"HSE06": 0.15, "HISS": 0.41, "TASK": 0.07, "r²SCAN": -0.04}, "against Ge": {"in the gap": ["HSE06", "HISS", "TASK"], "under the valence edge": ["r²SCAN"]}, "in_HSE06": {"both_charges_can_be_the_lowest": true, "mass_weighted_distortion_angstrom_root_u": 4.8, "from the edges of Ge, eV": {"over_valence": 0.15, "under_conduction": 0.52}, "from the edges of amorphous GeO₂, eV": {"over_valence": 3.56, "under_conduction": 1.63}, "at the fixed atoms of charge 0": {"vertical_level_eV": 0.57, "relaxation_energy_eV": 0.42}, "at the fixed atoms of charge −1": {"vertical_level_eV": -0.18, "relaxation_energy_eV": 0.33}, "eV in a cell of twice the area": 0.13}}], "U = E(q+1) + E(q−1) − 2E(q), in eV, by q": {"0": {"HSE06": 0.38, "HISS": 0.55, "TASK": 0.53, "r²SCAN": 0.35}}, "charge_states": [{"charge": "+1", "formation_energy_eV": {"HSE06": 1.0, "HISS": 1.04, "r²SCAN": 1.1}, "in_HSE06": {"net_spin_moment_mu_B": 0, "atoms": [{"atom": "Ge11", "bonds_angstrom": {"Ge12": 2.418, "Ge6": 2.438, "Ge22": 2.447}, "bond_angles_degrees": [110.5, 111.8, 120.8], "iao_charge": 0.18, "iao_charge_in_the_clean_stack": 0.03}], "largest_move_of_a_host_atom_angstrom": {"within 5 Å": 0.29, "beyond": 0.12}, "localised_orbitals": [{"eV": 0.13, "spin": "both", "filling": 0.0, "share_on_the_near_atoms": 0.71, "largest_shares": {"Ge11": 0.4}}], "included_correction_for_periodic_images_eV": 0.05, "near_atoms_angstrom": {"Ge11": [-0.22, 0.02, 0.33], "Ge12": [-1.44, -2.07, 0.29], "Ge6": [-1.39, 2.15, 0.14], "Ge22": [1.39, 0.04, 2.17], "O167": [-2.27, 0.08, -2.37], "O138": [2.64, -1.86, -0.84], "O193": [2.05, 1.19, -2.49], "O136": [-2.85, -2.15, -0.78], "O156": [-2.32, 2.6, -1.29], "O140": [1.11, 3.52, -1.22], "Ge5": [0.2, 3.96, 0.23], "Ge10": [0.03, -4.0, 0.0], "Ge110": [2.57, 2.63, -1.64], "Ge15": [-2.88, 1.97, 2.11], "Ge17": [2.76, -1.99, 2.33], "Ge13": [2.89, 2.0, 2.18], "Ge36": [-0.06, 0.02, 4.18]}}, "change of HSE06's formation energy in a cell of twice the area, eV": 0.02}, {"charge": "0", "formation_energy_eV": {"HSE06": 0.77, "HISS": 0.89, "r²SCAN": 0.71}, "in_HSE06": {"net_spin_moment_mu_B": 1, "atoms": [{"atom": "Ge11", "bonds_angstrom": {"Ge12": 2.446, "Ge6": 2.459, "Ge22": 2.488}, "bond_angles_degrees": [102.1, 103.6, 110.0], "iao_charge": 0.03, "iao_charge_in_the_clean_stack": 0.03}], "largest_move_of_a_host_atom_angstrom": {"within 5 Å": 0.13, "beyond": 0.08}, "hirshfeld_spins": {"Ge11": 0.49}, "hyperfine_couplings_MHz": [{"atom": "Ge11", "isotope": "Ge-73", "isotropic": -180.1, "principal_values": [-228.4, -156.3, -155.6]}, {"atom": "Ge20", "isotope": "Ge-73", "isotropic": -10.7, "principal_values": [-16.4, -7.9, -7.8]}, {"atom": "Ge15", "isotope": "Ge-73", "isotropic": -8.4, "principal_values": [-14.0, -5.9, -5.5]}, {"atom": "Ge6", "isotope": "Ge-73", "isotropic": 2.9, "principal_values": [-4.1, 5.9, 6.8]}], "localised_orbitals": [{"eV": 0.59, "spin": "down", "filling": 0.0, "share_on_the_near_atoms": 0.66, "largest_shares": {"Ge11": 0.35, "Ge6": 0.07, "Ge12": 0.05}}], "included_correction_for_periodic_images_eV": 0.0, "near_atoms_angstrom": {"Ge11": [0.0, 0.0, 0.0], "Ge12": [-1.4, -1.98, 0.3], "Ge6": [-1.37, 2.03, 0.16], "Ge22": [1.33, 0.02, 2.1], "O167": [-2.28, 0.07, -2.42], "O138": [2.68, -1.88, -0.84], "O193": [2.09, 1.19, -2.51], "O136": [-2.81, -2.15, -0.79], "O156": [-2.3, 2.57, -1.26], "O140": [1.11, 3.5, -1.2], "Ge5": [0.16, 3.89, 0.25], "Ge10": [-0.01, -3.98, 0.02], "Ge110": [2.57, 2.62, -1.62], "Ge15": [-2.89, 1.98, 2.09], "Ge17": [2.74, -1.98, 2.33], "Ge13": [2.86, 1.96, 2.19], "Ge36": [-0.04, 0.02, 4.14]}}, "change of HSE06's formation energy in a cell of twice the area, eV": 0.01}, {"charge": "−1", "formation_energy_eV": {"HSE06": 0.91, "HISS": 1.3, "r²SCAN": 0.67}, "in_HSE06": {"net_spin_moment_mu_B": 0, "atoms": [{"atom": "Ge11", "bonds_angstrom": {"Ge12": 2.491, "Ge6": 2.503, "Ge22": 2.561}, "bond_angles_degrees": [91.4, 92.5, 96.5], "iao_charge": -0.07, "iao_charge_in_the_clean_stack": 0.03}], "largest_move_of_a_host_atom_angstrom": {"within 5 Å": 0.53, "beyond": 0.05}, "localised_orbitals": [{"eV": -0.14, "spin": "both", "filling": 1.0, "share_on_the_near_atoms": 0.43, "largest_shares": {"Ge11": 0.21, "Ge6": 0.07, "Ge15": 0.04, "Ge20": 0.04}}], "included_correction_for_periodic_images_eV": 0.06, "near_atoms_angstrom": {"Ge11": [0.21, -0.03, -0.36], "Ge6": [-1.33, 1.87, 0.16], "Ge12": [-1.35, -1.86, 0.29], "Ge22": [1.24, 0.01, 1.99], "O167": [-2.3, 0.07, -2.48], "O138": [2.74, -1.9, -0.86], "O136": [-2.79, -2.12, -0.78], "O193": [2.21, 1.21, -2.57], "O156": [-2.31, 2.53, -1.21], "Ge5": [0.12, 3.81, 0.26], "O140": [1.11, 3.48, -1.2], "Ge10": [-0.06, -3.95, 0.04], "Ge110": [2.59, 2.64, -1.62], "Ge15": [-2.86, 1.98, 2.07], "Ge13": [2.82, 1.92, 2.19], "Ge17": [2.7, -1.95, 2.33], "Ge36": [-0.02, 0.01, 4.1]}}, "change of HSE06's formation energy in a cell of twice the area, eV": -0.01}], "agreement_of_the_functionals": {"formation_energies_of_one_sign": "3 of 3"}, "run_times": ["r²SCAN relaxation in our DFT code, 10 runs (201 to 202 atoms): 109 to 710 s each on 16 vCPUs (AMD EPYC, Intel Xeon).", "search of the defect's forms with the learned potential PET-MAD (201 atoms): 105 s on 16 vCPUs (Intel Xeon).", "r²SCAN single point with a search for lower states in our DFT code, 4 runs (201 to 202 atoms): 102 to 308 s each on 32 vCPUs (AMD EPYC, Intel Xeon).", "r²SCAN rough single points on the proposed forms in our DFT code (201 atoms): 128 s on 16 vCPUs (Intel Xeon 6975P-C).", "HSE06 relaxation in our DFT code, 4 runs (201 to 202 atoms): 254 to 582 s each on 32 vCPUs (AMD EPYC, Intel Xeon).", "HSE06 single point with a search for lower states in our DFT code (202 atoms): 50 s on one H200.", "HSE06 single point with a search for lower states in our DFT code, 6 runs (201 atoms): 837 to 1,969 s each on 32 vCPUs (AMD EPYC, Intel Xeon).", "HISS single point with a search for lower states in our DFT code, 3 runs (201 atoms): 857 to 4,767 s each on 32 vCPUs (AMD EPYC, Intel Xeon).", "HISS single point with a search for lower states in our DFT code (202 atoms): 68 s on one H200.", "TASK single point with a search for lower states in our DFT code, 4 runs (201 to 202 atoms): 102 to 333 s each on 32 vCPUs (AMD EPYC, Intel Xeon).", "HSE06 relaxation in our DFT code (404 atoms): 1,584 s on 60 vCPUs (AMD EPYC).", "HSE06 relaxation in our DFT code, 3 runs (403 atoms): 58 to 96 s each on one H100."]}